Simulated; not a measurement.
{"formula": "NaTmMgCl6", "space_group": "P-31c", "property": "effective masses", "method": {"name": "r²SCAN+rVV10 without spin–orbit coupling or phonons, as the bare bands' conductivity masses, averaged over each edge's carriers at 300 K", "program": "Our DFT code and BoltzTraP2 26.3.1"}, "notes": ["A carrier's mass is the harmonic mean over directions.", "The distance to the next band is the least at one k-point, among the states within 0.1 eV of the edge.", "Real 4f levels, which are left out, can lie within the gap, and then take the place of a band edge.", "Coordinates of k are in the reciprocal axes of the conventional cell.", "The remaining notes are on the crystal's structure and ground state.", "Tm is calculated as trivalent, with its 4f electrons held in the core, so their moment and levels are left out. Its PAW file is pslibrary's, regenerated with an added f projector that was set by agreement with VASP.", "Tm's empty 4f level may really lie below the conduction band, and narrow the gap.", "The gap in r²SCAN+rVV10 is usually too narrow, unless a real 4f level lies inside it."], "caution": "Some of these results are doubtful; see the notes after them.", "structure": {"cell": {"a": 6.516, "c": 12.044}, "sites": [["Na", "2b", 0, 0, 0], ["Tm", "2c", "1/3", "2/3", 0.25], ["Mg", "2d", "2/3", "1/3", 0.25], ["Cl", "12i", 0.0106, 0.3598, 0.6312]], "relaxed_in": "r²SCAN+rVV10", "starting_structure": "a calculated one from the Alexandria database"}, "values": {"electron_mass_mₑ": 2.5, "electron_masses_by_direction_mₑ": {"in the ab plane": 1.8, "along c": 18}, "electron_density_of_states_mass_mₑ": 7.8, "effective_density_of_conduction_states_at_300_K_per_cm3": 5.4e+20, "conduction_bottom_at": "near k = (0.67, −0.33, 0.19)", "distance_to_the_next_conduction_band_eV": 0.0, "hole_mass_mₑ": 3.1, "hole_masses_by_direction_mₑ": {"in the ab plane": 15, "along c": 1.2}, "hole_density_of_states_mass_mₑ": 7.4, "effective_density_of_valence_states_at_300_K_per_cm3": 5.1e+20, "valence_top_at": "Γ", "distance_to_the_next_valence_band_eV": 0.01}, "ground_state": {"method": "r²SCAN+rVV10", "program": "our DFT code", "energy_above_hull_meV_per_atom": 0, "magnetic_order_without_4f_moments": "none"}, "notes_on_the_results": {"notes": ["Two bands meet at the conduction bottom, to within 5 meV."], "on_the_method": {"known_error": "We have no test on bands as narrow as its holes', whose masses depend strongly on the functional, and whose real carriers often hop as small polarons."}}, "run_times": {"this_property": ["Our DFT code, r²SCAN+rVV10 single point with band energies, 5 runs (18 atoms, 32 k-points): from 10 s (bands at 24 k-points) to 28 s (bands at 320 k-points) on 16 vCPUs, summing to 97 s.", "Our DFT code, r²SCAN+rVV10 single point with band energies (18 atoms, 32 k-points, bands at 2 k-points): 18 s on 4 vCPUs (Intel Xeon).", "BoltzTraP2, band interpolation and Boltzmann transport (18 atoms, 16 bands, 332 irreducible k-points): 7 s on 4 vCPUs (Intel Xeon).", "Together these used 28 vCPU-minutes."]}}